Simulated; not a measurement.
{"formula": "Ni6ZnAl5", "space_group": "Cmmm", "property": "electric field gradients and quadrupole couplings", "method": {"name": "r²SCAN", "program": "our DFT code", "known_error": "In our tests on 74 crystals, 83 quadrupole couplings of various elements lay typically 10% from the measured ones, and within 25% four times in five, though small ones can be far off."}, "notes": ["The gradients are for atoms at rest. Vzz is the tensor's principal value of largest size. A coupling is the size of eQVzz/h, for the isotope's tabulated quadrupole moment Q (Stone, IAEA, INDC(NDS)-0833, 2021). A site's number counts its element's sites in the structure's order."], "caution": "Some of these results are doubtful; see the notes after them.", "values": {"sites": {"Ni1": {"Vzz_1e21_V_per_m2": 0.73, "asymmetry": 0.65, "isotope": "61Ni", "quadrupole_coupling_size_MHz": 2.88, "highest_NQR_line_MHz": 1.54}, "Ni2": {"Vzz_1e21_V_per_m2": -0.64, "asymmetry": 0.1, "isotope": "61Ni", "quadrupole_coupling_size_MHz": 2.5, "highest_NQR_line_MHz": 1.25}, "Zn": {"Vzz_1e21_V_per_m2": 0.05, "asymmetry": 0.64, "isotope": "67Zn", "quadrupole_coupling_size_MHz": 0.15, "highest_NQR_line_MHz": 0.042}, "Al1": {"Vzz_1e21_V_per_m2": -0.3, "asymmetry": 0.47, "Vzz_axis": "along a", "isotope": "27Al", "quadrupole_coupling_size_MHz": 1.07, "highest_NQR_line_MHz": 0.309}, "Al2": {"Vzz_1e21_V_per_m2": -0.04, "asymmetry": 0.44, "Vzz_axis": "along c", "isotope": "27Al", "quadrupole_coupling_size_MHz": 0.149, "highest_NQR_line_MHz": 0.043}, "Al3": {"Vzz_1e21_V_per_m2": -0.13, "asymmetry": 0.66, "Vzz_axis": "along b", "isotope": "27Al", "quadrupole_coupling_size_MHz": 0.474, "highest_NQR_line_MHz": 0.133}}}, "structure": {"cell": {"a": 4.045, "b": 12.14, "c": 5.723}, "sites": [["Ni", "4k", 0, 0, 0.255], ["Ni", "8n", 0, 0.3317, 0.2509], ["Zn", "2b", 0.5, 0, 0], ["Al", "2c", 0.5, 0, 0.5], ["Al", "4i", 0, 0.1652, 0], ["Al", "4j", 0, 0.1669, 0.5]], "relaxed_in": "r²SCAN", "starting_structure": "a calculated one from the Alexandria database"}, "ground_state": {"method": "r²SCAN", "program": "our DFT code", "energy_above_hull_meV_per_atom": 1, "magnetic_order": "none"}, "notes_on_the_results": {"notes": ["At Al3, a coarser mesh of k-points changes the gradient by 7%.", "By Löwdin's projections, Al1's p orbital along the axis of Vzz holds 0.82 electrons, and the two across it 0.90 each on average; Al2's p orbital along the axis of Vzz holds 0.82 electrons, and the two across it 0.91 each on average; Al3's p orbital along the axis of Vzz holds 0.83 electrons, and the two across it 0.83 each on average. These counts move charge from anions to cations, so they compare only between sites with like neighbours, and to about 0.03 electron. In our tests an imbalance of under 0.2 electron followed the gradient poorly.", "The gradient at Ni1 and Ni2 is less sure than the known error says. In our repeats of gradients over 0.3 × 10²¹ V/m² that passed our other checks, our DFT code's and VASP's sizes differed by over a quarter at 17 of 48 sites of Ni and 12 of 44 of Ir, against 4% of all others.", "At Ni1, Ni2 and Zn, a coarser mesh of k-points may change the gradient by up to a quarter, or by 0.04 × 10²¹ V/m² where it is small."]}, "run_times": {"this_property": ["Our DFT code, r²SCAN single point with electric field gradients (12 atoms, 1,344 k-points): 22 s on 16 vCPUs (AMD EPYC).", "Our DFT code, r²SCAN single point with electric field gradients (12 atoms, 576 k-points): 28 s on 4 vCPUs (AMD EPYC).", "Our DFT code, r²SCAN single point (12 atoms, 576 k-points): 46 s on 4 vCPUs (AMD EPYC).", "Together these used 11 vCPU-minutes."]}}